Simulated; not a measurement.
{"formula": "CdZnO2", "space_group": "P-4m2", "property": "Raman spectrum", "method": {"name": "harmonic modes at Γ, from force constants, Born charges and Raman tensors by perturbation theory in r²SCAN, with Placzek's formula for a powder's areas at 532 nm and 300 K, off resonance", "program": "The DFT code, with our own scripts for the modes, their symmetries and their areas", "known_error": "In our tests on 40 insulators, half of 110 measured Raman lines were met within 1.4%, and nine in ten within 7%."}, "notes": ["Strongest means of largest area. Widths aren't calculated, and a narrow line may stand taller.", "Only a few kinds of bond are examined in naming a mode's motion, so it may also stretch others.", "Polar modes are given at their transverse frequencies, with only the Raman area that is scattered within about 15 cm⁻¹ of those. Their longitudinal and oblique waves scatter at other frequencies, and are left out of the lines, the total and the shares.", "Stability away from Γ wasn't calculated.", "The remaining notes are on the crystal's structure and ground state.", "The gap of an oxide of Zn, Cd, In or tetravalent Sn in r²SCAN is often half the real one."], "caution": "Some of these results are doubtful; see the notes after them.", "values": {"lines_allowed_by_symmetry": 6, "strongest_line_cm-1": null, "strongest_line_percent_of_area": null, "strongest_line_efficiency_1e-9_per_cm_per_sr": null, "total_efficiency_1e-9_per_cm_per_sr": null, "lines": [{"frequency_cm-1": 97, "symmetry": "E", "area_percent_of_strongest": null, "kinetic_energy_and_motion": "Zn 51%, Cd 39%"}, {"frequency_cm-1": 228, "symmetry": "B2", "area_percent_of_strongest": null, "kinetic_energy_and_motion": "Zn 61%, Cd 39%"}, {"frequency_cm-1": 352, "symmetry": "E", "area_percent_of_strongest": null, "kinetic_energy_and_motion": "O 85%"}, {"frequency_cm-1": 375, "symmetry": "B2", "area_percent_of_strongest": null, "kinetic_energy_and_motion": "O 84%; stretches Zn–O"}, {"frequency_cm-1": 437, "symmetry": "E", "area_percent_of_strongest": null, "kinetic_energy_and_motion": "O 90%; stretches Zn–O"}, {"frequency_cm-1": 510, "symmetry": "A1", "area_percent_of_strongest": null, "kinetic_energy_and_motion": "O 100%"}], "optical_modes_by_where_symmetry_allows_them": {"Raman": "A1", "Raman and infrared": "2B2 + 3E"}, "mean_electronic_permittivity": 6.34}, "structure": {"cell": {"a": 3.363, "c": 4.9}, "sites": [["Cd", "1a", 0, 0, 0], ["Zn", "1c", 0.5, 0.5, 0.5], ["O", "2g", 0, 0.5, 0.2851]], "relaxed_in": "r²SCAN", "starting_structure": "a calculated one from the Alexandria database"}, "ground_state": {"method": "r²SCAN", "program": "dft", "energy_above_hull_meV_per_atom": 74, "magnetic_order": "none"}, "notes_on_the_results": {"notes": ["In r²SCAN the least direct gap is only 0.37 eV, under our limit of 0.7 eV, below which a response of third order depends strongly on the gap, and may not be converged. So the lines' areas are unsettled, and nothing that rests on them counts as a value.", "By the unsettled areas, the line of largest area, at 510 cm⁻¹ and of symmetry A1, has an efficiency of 3667 × 10⁻⁹ per cm and steradian, and 67% of the area of all the transverse lines. Together, they have 5463 × 10⁻⁹ per cm and steradian.", "In the vibration at 510 cm⁻¹, with the largest move of an atom taken as 0.1 Å, the first-order changes of length include +0.05 Å for Zn–O (1.98 Å long) and −0.06 Å for Cd–O (2.19 Å long).", "With a least direct gap of only 0.37 eV in r²SCAN, the Raman strengths are rough, and in our test a gap of 1.2 eV gave ZnO the wrong strongest line. They grow fast as a gap narrows, so any error in the gap shows in them, and a laser of 2.33 eV that is near the real gap, or above it, gives other strengths, by resonance.", "The remaining notes are on the crystal's structure and ground state.", "Another structure of this formula, one from Alexandria in space group Pna2_1, lies 33 meV per atom below the crystal."]}, "run_times": {"this_property": ["r²SCAN DFPT Γ-point phonons, permittivity and Born charges with their ground state (4 atoms, 640 k-points, further k-points of its own for the field's response): 33 s on 16 vCPUs (AMD EPYC).", "r²SCAN DFPT Raman tensors and χ⁽²⁾ with their ground state (4 atoms, 245 k-points, 5,600-point k-mesh for the density and further k-points of its own for the field's response): 3.4 min on 16 vCPUs (Intel Xeon).", "Together these used 62 vCPU-minutes."]}}